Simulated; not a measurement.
{"property": "core-level binding energies and their shifts (XPS)", "surface": "dried amorphous SiO₂, with strained, exposed Si and 1.4 free OH per nm²", "species": "BuPO3H2 (butylphosphonic acid), after a reaction on the surface. It is split into C4H10O3P (bonded to the surface's Si) and H (bonded to the surface's O). Within the adsorbate 1 O–H bond opened. Within the slab 1 Si–O bond opened.", "structure_from": "r²SCAN+rVV10 in our DFT code relaxed it, after a search with a learned potential. That search was for the whole adsorbate and met this product on the way, so other products may lie lower, and the barrier to it wasn't calculated.", "series": ["Core levels of the products of the adsorption of butyl compounds, BuX, on dried amorphous SiO₂, with strained, exposed Si and 1.4 free OH per nm², changing the head group X", "Core levels of the products of the adsorption of BuPO3H2 on amorphous SiO₂, changing how the surface is ended"], "slab": "The slab was cut from a glass that the learned potential PET-MAD-S 1.6 quenched from the melt, and that r²SCAN+rVV10 relaxed to zero stress. Its lower part is held, and the cut bonds there are capped with H or OH. That potential chose which silanols to condense, and annealed the top, and r²SCAN+rVV10 then chose among several forms. Here its cell has 61 O, 29 Si, 19 H, 4 C and P in all, on 1.45 nm², which makes 0.69 of the added species per nm². This is one patch of 1.5 nm² of one glass, whose sites differ from each other and from other patches'. It has strained small rings, and hollows about 5 Å deep. Its two silanols are a vicinal pair, with no hydrogen bond. One top Si is strongly flattened, and may be unusually reactive. The clean face is metastable, as a rearranged form of a slab of 95 atoms lies about 2.4 eV lower in r²SCAN+rVV10.", "definition": "A binding energy is the energy that takes one electron out of that atom's core shell, with the other electrons relaxed and the nuclei held, as in the main line of an X-ray photoelectron spectrum (XPS). It counts from the clean face's vacuum level, with the substrate's own lines held where they are on the clean face, as spectra are aligned in practice. A measured spectrum counts from the sample's Fermi level, and so lies several eV lower, so it's the distances between the lines here, the substrate's included, that compare with one. A shift is this line less the other, so that a positive one is a higher binding energy. Its initial-state part is the change in the depth of the shell's Kohn–Sham level without a hole, and its final-state part is the rest, which is negative where the hole is better screened. Satellites, multiplets and vibrations are left out.", "method": "Plane-wave PAW DFT in VASP 6.6.1, in r²SCAN, HSE06 and PBEsol, all on that one structure, with a cutoff of 450 eV, real-space projectors, Gaussian smearing of 0.05 eV, the Γ point, and the Coulomb kernel cut off across the vacuum. The PAW files are O, Si_GW, H, C and P_GW. Each energy is the difference of two self-consistent total energies, with and without the hole (ΔSCF). The hole is spherical and has no spin, and the rest of the core is frozen. The runs have no spin. The electron leaves the slab. Our own classical correction turns the thin slab, with a hole in every cell, into a thick solid with one hole. It treats the hole as a charge in a layered dielectric (after Komsa and Pasquarello, Phys. Rev. Lett. 110, 095505, 2013), whose permittivity is the slab's own answer to a field in r²SCAN. With a hole the bands' fillings are held, with few or no empty bands, so VASP's warnings of too few bands and of their order are expected. The energy is minimised until a step gains under 3 meV, or for at most 16 steps (twice, if those still gain over 30), in PBEsol from the ground state's orbitals, and then in each other functional from the last one's. That aims at the state which grows out of the ground state, though where the hole pulls an empty level down, electrons can drift into it. Charges are Bader's, from critic2, and count the hole's own. They're only a rough guide to a shift, since a hole makes its atom's basin swell, and the border between two atoms of one element moves easily. So a species' gain of Bader electrons overstates what the hole draws from the slab, most of all where its atom is bonded to the surface. A bond here is a distance within about 0.4 Å of the sum of two covalent radii.", "scale": "The calculation gives only differences, so each functional is made to match one measured line of each element, which no shift depends on: P 2p3/2 at 137.04 eV in PH3 gas (our estimate from the 136.87 eV of Perry et al., 1974, on a later calibration); O 1s at 539.9 eV in H2O gas (as given by Ozaki et al., 2016); C 1s at 290.84 eV in CH4 gas (as given by Wang and Chong, 2025); Si 2p3/2 at 107.1 eV in SiH4 gas (our estimate from the 107.3 eV that Ozaki et al., 2016 give for Si 2p, which we take for the doublet's centre).", "known_errors": "Our lab check was on OH, water and small molecules on oxides, half of them on TiO₂. r²SCAN missed 14 measured shifts between two lines of one element in one sample by 0.30 eV on average, or 11% of their mean size (HSE06 by 0.31 eV and PBEsol by 0.29 eV), and by 1.1 at most, and had the right sign in 14 of the 14 of 0.2 eV or more. It missed 4 distances between lines of unlike elements by 0.34 eV on average, or 0.16% (HSE06 by 0.26 eV and PBEsol by 0.53 eV), and by 0.5 at most. That met our own marks. It had no case like this one, with such a species on this sort of substrate, so these values' errors may be larger. On the molecules by which we chose the PAW files, r²SCAN's shifts differed on average from those of all-electron PySCF, whose whole core relaxes, by 0.25 eV for P (7%; 6 molecules; 0.10 eV in the final-state part alone), 0.03 eV for O (2%; 8 molecules; 0.05 eV in the final-state part alone), 0.05 eV for C (1%; 10 molecules; 0.03 eV in the final-state part alone) and 0.18 eV for Si (7%; 6 molecules; 0.11 eV in the final-state part alone). In tests on a few insulators and semiconductors, a line moved by 0.03 eV on average and 0.16 at most with the holes twice as far apart, at the same coverage (21 holes, in PBEsol); by 0.03 eV on average and 0.10 at most with a thicker slab (9 holes, in PBEsol); by 0.01 eV on average and 0.08 at most with a finer k-mesh (15 holes, in PBEsol); by 0.03 eV on average and 0.13 at most with a cutoff of 600 eV and exact projectors (9 holes, in r²SCAN). Between our thin slabs of one compound, the distance of the substrate's own lines from each other varies by up to about 0.4 eV (0.7 in SrTiO₃). No shift of a surface species from a free molecule was checked against measurements, and such a one also has the error of the face's vacuum level. The lines are for this coverage, and include the field of the species in the other cells. In three PBEsol tests outside metals, a quarter of the coverage moved a line by 0.14 to 0.37 eV, or 14 to 27% of the species' change to the vacuum level. A line also depends on its structure: bonds 0.02 Å shorter moved one molecule's Hf 4f by 0.22 eV.", "substrate": {"about": "Its own lines are of a hole on one atom near the clean slab's middle, which is only 5 Å under its outermost atoms, moved by their initial-state shifts to the mean of that element's atoms there.", "binding_energy_eV": {"Si 2p3/2": {"r²SCAN": 108.81, "HSE06": 108.85, "PBEsol": 108.57}, "O 1s": {"r²SCAN": 538.17, "HSE06": 538.16, "PBEsol": 538.18}}, "standard_deviation_of_those_atoms'_levels_in_r²SCAN_eV": {"Si": 0.18, "O": 0.16}, "electronic_permittivity_in_the_slab's_middle_in_r²SCAN": 2.3, "change_of_the_vacuum_level_from_the_clean_face's_in_r²SCAN_eV": -0.52}, "lines": [{"line": "P 2p3/2", "atom": "P1", "which_is": "P in C4H10O3P, bonded to 3 O and C", "atoms_like_it_with_itself": 1, "bond_lengths_ang": {"O": [1.48, 1.59, 1.59], "C": [1.78]}, "height_over_the_clean_face's_outermost_heavy_atom_ang": 1.2, "binding_energy_eV": {"r²SCAN": 139.65, "HSE06": 139.76, "PBEsol": 139.38}, "shifts": [{"from": "free BuPO3H2's P bonded to 3 O and C", "eV": {"r²SCAN": 0.4, "HSE06": 0.4, "PBEsol": 0.36}, "initial-state_part_in_r²SCAN_eV": 1.17, "final-state_part_in_r²SCAN_eV": -0.77}], "in_r²SCAN": {"bader_charge_without_and_with_the_hole_e": [3.48, 2.76], "species'_gain_of_bader_electrons_with_the_hole": 0.09, "correction_for_the_hole's_images_already_included_eV": 2.48}}, {"line": "O 1s", "atom": "O2", "which_is": "O in C4H10O3P, bonded to P, and to Si of the surface", "atoms_like_it_with_itself": 1, "bond_lengths_ang": {"P": [1.59], "surface Si": [1.65]}, "height_over_the_clean_face's_outermost_heavy_atom_ang": -0.1, "binding_energy_eV": {"r²SCAN": 538.87, "HSE06": 538.86, "PBEsol": 538.84}, "shifts": [{"from": "the substrate's own line", "eV": {"r²SCAN": 0.7, "HSE06": 0.7, "PBEsol": 0.66}, "initial-state_part_in_r²SCAN_eV": 0.75, "final-state_part_in_r²SCAN_eV": -0.05}, {"from": "free BuPO3H2's O bonded to P", "eV": {"HSE06": 2.16, "PBEsol": 2.02}, "initial-state_part_in_r²SCAN_eV": 2.88, "final-state_part_in_r²SCAN_eV": -0.73}], "in_r²SCAN": {"bader_charge_without_and_with_the_hole_e": [-1.59, -0.91], "species'_gain_of_bader_electrons_with_the_hole": 0.14, "correction_for_the_hole's_images_already_included_eV": 2.38}}, {"line": "C 1s", "atom": "C3", "which_is": "C in C4H10O3P, bonded to 2 H, C and P", "atoms_like_it_with_itself": 1, "bond_lengths_ang": {"H": [1.09, 1.09], "C": [1.53], "P": [1.78]}, "height_over_the_clean_face's_outermost_heavy_atom_ang": 2.5, "binding_energy_eV": {"r²SCAN": 291.1, "HSE06": 291.17, "PBEsol": 291.14}, "shifts": [{"from": "free BuPO3H2's C bonded to 2 H, C and P", "eV": {"r²SCAN": 0.25, "HSE06": 0.26, "PBEsol": 0.22}, "initial-state_part_in_r²SCAN_eV": 0.83, "final-state_part_in_r²SCAN_eV": -0.58}], "in_r²SCAN": {"bader_charge_without_and_with_the_hole_e": [-0.66, -1.41], "species'_gain_of_bader_electrons_with_the_hole": 0.07, "correction_for_the_hole's_images_already_included_eV": 2.57}}, {"line": "O 1s", "atom": "O4", "which_is": "O in C4H10O3P, bonded to P", "atoms_like_it_with_itself": 1, "bond_lengths_ang": {"P": [1.48]}, "hydrogen_bonds": ["accepted from O, 1.77 Å from the H"], "height_over_the_clean_face's_outermost_heavy_atom_ang": 1.0, "binding_energy_eV": {"r²SCAN": 537.14, "HSE06": 537.1, "PBEsol": 537.2}, "shifts": [{"from": "the substrate's own line", "eV": {"r²SCAN": -1.03, "HSE06": -1.06, "PBEsol": -0.98}, "initial-state_part_in_r²SCAN_eV": -0.94, "final-state_part_in_r²SCAN_eV": -0.09}, {"from": "free BuPO3H2's O bonded to P", "eV": {"r²SCAN": 0.42, "HSE06": 0.4, "PBEsol": 0.38}, "initial-state_part_in_r²SCAN_eV": 1.19, "final-state_part_in_r²SCAN_eV": -0.77}], "in_r²SCAN": {"bader_charge_without_and_with_the_hole_e": [-1.49, -0.82], "species'_gain_of_bader_electrons_with_the_hole": 0.08, "correction_for_the_hole's_images_already_included_eV": 2.46}}, {"line": "O 1s", "atom": "O5", "which_is": "O in C4H10O3P, bonded to H and P", "atoms_like_it_with_itself": 1, "bond_lengths_ang": {"H": [0.97], "P": [1.59]}, "height_over_the_clean_face's_outermost_heavy_atom_ang": 1.6, "binding_energy_eV": {"r²SCAN": 539.81, "HSE06": 539.81, "PBEsol": 539.74}, "shifts": [{"from": "the substrate's own line", "eV": {"r²SCAN": 1.65, "HSE06": 1.65, "PBEsol": 1.57}, "initial-state_part_in_r²SCAN_eV": 1.02, "final-state_part_in_r²SCAN_eV": 0.63}, {"from": "free BuPO3H2's O bonded to H and P", "eV": {"r²SCAN": 0.33, "HSE06": 0.34, "PBEsol": 0.3}, "initial-state_part_in_r²SCAN_eV": 0.97, "final-state_part_in_r²SCAN_eV": -0.64}], "in_r²SCAN": {"bader_charge_without_and_with_the_hole_e": [-1.44, -0.85], "species'_gain_of_bader_electrons_with_the_hole": 0.07, "correction_for_the_hole's_images_already_included_eV": 2.5}}, {"line": "C 1s", "atom": "C6", "which_is": "C in C4H10O3P, bonded to 2 H and 2 C", "atoms_like_it_with_itself": 1, "bond_lengths_ang": {"H": [1.1, 1.1], "C": [1.52, 1.52]}, "height_over_the_clean_face's_outermost_heavy_atom_ang": 3.2, "binding_energy_eV": {"r²SCAN": 290.71, "HSE06": 290.75, "PBEsol": 290.74}, "shifts": [{"from": "free BuPO3H2's C bonded to 2 H and 2 C (the one at 290.71 eV in r²SCAN, 1.52 and 1.52 Å from its heavy neighbours)", "eV": {"r²SCAN": 0.01, "HSE06": 0.01, "PBEsol": -0.03}, "initial-state_part_in_r²SCAN_eV": 0.53, "final-state_part_in_r²SCAN_eV": -0.52}], "in_r²SCAN": {"bader_charge_without_and_with_the_hole_e": [0.08, -1.09], "species'_gain_of_bader_electrons_with_the_hole": 0.05, "correction_for_the_hole's_images_already_included_eV": 2.64}}, {"line": "C 1s", "atom": "C7", "which_is": "C in C4H10O3P, bonded to 2 H and 2 C", "atoms_like_it_with_itself": 1, "bond_lengths_ang": {"H": [1.1, 1.1], "C": [1.52, 1.53]}, "height_over_the_clean_face's_outermost_heavy_atom_ang": 2.1, "binding_energy_eV": {"r²SCAN": 290.88, "HSE06": 290.92, "PBEsol": 290.88}, "shifts": [{"from": "free BuPO3H2's C bonded to 2 H and 2 C (the one at 290.77 eV in r²SCAN, 1.52 and 1.53 Å from its heavy neighbours)", "eV": {"r²SCAN": 0.1, "HSE06": 0.1, "PBEsol": 0.06}, "initial-state_part_in_r²SCAN_eV": 0.74, "final-state_part_in_r²SCAN_eV": -0.64}], "in_r²SCAN": {"bader_charge_without_and_with_the_hole_e": [0.07, -1.07], "species'_gain_of_bader_electrons_with_the_hole": 0.06, "correction_for_the_hole's_images_already_included_eV": 2.56}}, {"line": "C 1s", "atom": "C8", "which_is": "C in C4H10O3P, bonded to 3 H and C", "atoms_like_it_with_itself": 1, "bond_lengths_ang": {"H": [1.09, 1.09, 1.09], "C": [1.52]}, "height_over_the_clean_face's_outermost_heavy_atom_ang": 2.8, "binding_energy_eV": {"r²SCAN": 290.41, "HSE06": 290.43, "PBEsol": 290.4}, "shifts": [{"from": "free BuPO3H2's C bonded to 3 H and C", "eV": {"r²SCAN": -0.21, "HSE06": -0.21, "PBEsol": -0.25}, "initial-state_part_in_r²SCAN_eV": 0.36, "final-state_part_in_r²SCAN_eV": -0.57}], "in_r²SCAN": {"bader_charge_without_and_with_the_hole_e": [0.05, -1.1], "species'_gain_of_bader_electrons_with_the_hole": 0.04, "correction_for_the_hole's_images_already_included_eV": 2.62}}, {"line": "Si 2p3/2", "atom": "Si9", "which_is": "surface Si bonded to 3 O, and to O of the species", "atoms_like_it_with_itself": 1, "bond_lengths_ang": {"O": [1.61, 1.61, 1.63], "species O": [1.65]}, "height_over_the_clean_face's_outermost_heavy_atom_ang": -1.5, "binding_energy_eV": {"r²SCAN": 109.16, "HSE06": 109.21, "PBEsol": 108.9}, "shifts": [{"from": "the substrate's own line", "eV": {"r²SCAN": 0.35, "HSE06": 0.36, "PBEsol": 0.33}, "initial-state_part_in_r²SCAN_eV": 0.33, "final-state_part_in_r²SCAN_eV": 0.02}], "in_r²SCAN": {"bader_charge_without_and_with_the_hole_e": [3.23, 3.5], "correction_for_the_hole's_images_already_included_eV": 2.25}}, {"line": "O 1s", "atom": "O10", "which_is": "surface O bonded to H and Si", "atoms_like_it_with_itself": 1, "bond_lengths_ang": {"H": [0.98], "Si": [1.6]}, "hydrogen_bonds": ["donated to O, 1.77 Å from the H"], "height_over_the_clean_face's_outermost_heavy_atom_ang": -0.8, "binding_energy_eV": {"r²SCAN": 537.64, "HSE06": 537.62, "PBEsol": 537.62}, "shifts": [{"from": "the substrate's own line", "eV": {"r²SCAN": -0.53, "HSE06": -0.54, "PBEsol": -0.55}, "initial-state_part_in_r²SCAN_eV": -0.85, "final-state_part_in_r²SCAN_eV": 0.32}], "in_r²SCAN": {"bader_charge_without_and_with_the_hole_e": [-1.49, null], "correction_for_the_hole's_images_already_included_eV": 2.28}}], "agreement_of_the_functionals": {"shifts_whose_sign_they_agree_on": 11, "shifts_whose_sign_they_disagree_on": 0, "other_shifts_within_0.1_eV_of_zero_in_one_or_more": 2, "their_mean_span": "0.05 eV, or 8% of the shifts' mean size"}, "clean_face's_top_atoms'_binding_energies_in_r²SCAN_eV": ["O bonded to H and Si, 0.3 Å deep: 538.64", "Si bonded to 4 O, 1.1 Å deep: 109.34", "O bonded to 2 Si, 1.6 Å deep: 537.91"], "structure": {"about": "In Å, with z along the outward normal. The atoms with lines are numbered, and the rest of the species and the slab's nearest atoms follow.", "cell_ang": [[12.048, 0.0, 0.0], [-0.184, 12.041, 0.0], [0.0, 0.0, 25.0]], "atoms": ["P1 0.00 0.00 0.00", "O2 0.52 0.73 -1.32", "C3 0.08 1.28 1.24", "O4 -1.31 -0.66 -0.20", "O5 1.16 -1.01 0.40", "C6 -0.74 3.58 1.93", "C7 -0.79 2.48 0.87", "C8 -1.54 4.81 1.51", "Si9 -0.26 0.64 -2.76", "O10 -3.21 -1.38 -2.05", "H -1.12 5.25 0.60", "H -2.58 4.55 1.30", "H -1.53 5.57 2.29", "H -1.12 3.19 2.88", "H 0.30 3.86 2.11", "H -1.82 2.16 0.73", "H -0.46 2.90 -0.09", "H 1.13 1.57 1.35", "H -0.24 0.83 2.18", "H 0.95 -1.92 0.16", "H -2.57 -1.06 -1.38", "Si -4.40 -0.46 -2.63", "O 0.41 1.71 -3.75", "O -1.76 1.17 -2.53", "O -0.04 -0.88 -3.31", "O -5.82 -1.14 -2.19", "H 1.47 3.96 -1.53", "O -4.39 -0.59 -4.30", "O -4.24 1.11 -2.11", "O -0.74 5.68 -2.11", "O -2.58 3.63 -2.00", "Si 0.07 2.18 -5.27", "Si 1.02 -1.62 -4.32", "O -3.31 6.03 -1.49", "O -2.28 -2.01 -5.02", "Si -3.06 2.16 -2.59", "O 1.68 4.89 -1.41", "O -2.35 0.62 -5.23", "Si -2.28 5.20 -2.43", "O 2.00 -0.47 -4.86", "Si -3.20 -0.74 -5.40", "O 1.49 7.43 -1.85", "O -0.04 0.88 -6.23", "Si 0.85 5.96 -2.30"]}, "run_times": ["the ground state of a slab in VASP, in PBEsol and then r²SCAN and then HSE06, with its answer to a field (114 atoms): 854 s on 16 vCPUs (AMD EPYC).", "a core hole of a slab in VASP, in PBEsol and then r²SCAN and then HSE06, 10 runs (114 atoms): 450 to 770 s each on 16 vCPUs (AMD EPYC, Intel Xeon)."]}